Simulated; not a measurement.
{"formula": "CuAs2O4", "space_group": "P4_2/mbc", "property": "the electronic and static permittivities, Born charges and optical vibrations at Γ", "method": {"name": "the dielectric response, starting from the crystal as relaxed in HSE06", "program": "our DFT code", "as_run": ["Our DFT code calculated the response to a field and the vibrations at Γ by perturbation theory in HSE06, for the relaxed crystal, in its magnetic order. The force constants come from a coarser k-mesh than usual, on which soft polar vibrations come out too soft."], "in_general": "Perturbation theory gives the electronic permittivity and, except in most magnets, the Born charges. Where it can't take the ground state's functional, another stands in. Harmonic vibrations give the ions' part. Against measurements, r²SCAN's electronic permittivity was typically 5% off (HSE06's 2%), at worst 31% high or 66% low, and the top frequency 3%. Across 120 crystals, r²SCAN's static permittivity was typically 4% off below 20, and 21% above. Our DFT code gives the electrons' response and force constants. A repeat uses VASP. Our own scripts take slopes where runs give only forces or Berry phases, impose symmetry and sum rules, find the modes, and apply Gonze and Lee's formulas."}, "notes": ["Our DFT code calculated the response to a field and the vibrations at Γ by perturbation theory in HSE06, for the relaxed crystal, in its magnetic order. The force constants come from a coarser k-mesh than usual, on which soft polar vibrations come out too soft."], "caution": "Some of these results are doubtful; see the notes after them.", "structure": {"cell": {"a": 8.883, "c": 5.562}, "sites": [["Cu", "4d", 0, 0.5, 0.25], ["As", "8h", 0.1568, 0.2091, 0], ["O", "8g", 0.2119, 0.7119, 0.25], ["O", "8h", 0.1148, 0.4028, 0]], "relaxed_in": "HSE06", "starting_structure": "a measured one from the Crystallography Open Database"}, "values": {"electronic_permittivity": null, "static_permittivity": null, "refractive_index": null, "birefringence": null, "lowest_optical_vibration_at_Γ_in_cm⁻¹": null, "highest_vibration_at_Γ_without_the_longitudinal_shift_in_cm⁻¹": null, "highest_vibration_at_Γ_with_the_longitudinal_shift_in_cm⁻¹": null}, "notes_on_the_results": {"notes": ["This tool's values are printed only as calculated, and are too unsure to count as results. It has a soft vibration that may be polar, which may need a finer k-mesh than is used for a cell of this size.", "Electronic permittivity ε∞, with the ions held: 3.13 in the plane of a and b and 3.95 along c, with a mean of 3.41. Well below the gap and above the vibrations, the mean gives a refractive index of 1.845, and the birefringence is 0.217, with the higher index for a field along c.", "Born charges in e, as means over directions: Cu +2.03 (principal values +1.63, +2.22 and +2.26), As +2.72 (principal values +1.69, +2.74 and +3.73), O1 −2.02 (principal values −3.97, −1.49 and −0.61), O2 −1.72 (principal values −2.78, −1.48 and −0.88).", "Static permittivity, with the ions free and the cell held: 5.85 in the plane of a and b and 8.76 along c, with a mean of 6.82. Of the 3.42 that the ions add to the mean, 1.43 comes from the vibration at 508 cm⁻¹ (kinetic energy 85% O and 14% As), 0.61 from that at 54 cm⁻¹ (56% Cu, 26% As and 18% O) and 0.31 from that at 737 cm⁻¹ (89% O). The polar vibrations' mean frequency, weighted by what each adds and taken over inverse squares, is 118 cm⁻¹.", "Optical vibrations at Γ, without the longitudinal shift, run from 26 to 829 cm⁻¹, and number 81. The lowest one's kinetic energy is 72% As and 28% O, and the highest one's 90% O and 10% As. With the field that a long polar wave brings, the polar vibrations reach 810 cm⁻¹ at most, so the highest frequency is still the 829 of one that isn't polar."], "on_the_method": {"caveats": ["This tool's values are printed only as calculated, and are too unsure to count as results. It has a soft vibration that may be polar, which may need a finer k-mesh than is used for a cell of this size."]}}, "run_times": {"this_calculation": ["Our DFT code, HSE06 DFPT Γ-point phonons with their ground state (28 atoms, 8 k-points, spin-polarised): 36 min on 32 vCPUs (AMD EPYC).", "Our DFT code, HSE06 single point (28 atoms, 12 k-points, spin-polarised): 34 s on 16 vCPUs (AMD EPYC).", "Our DFT code, HSE06 DFPT permittivity and Born charges with their ground state (28 atoms, 12 k-points, spin-polarised): 13 min on 32 vCPUs (AMD EPYC).", "Together these used 26 vCPU-hours."]}}